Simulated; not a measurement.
{"formula": "Cs3P7", "space_group": "P4_1", "property": "refractive index and optical absorption", "method": {"name": "r²SCAN+rVV10 by independent particles, moved to HSE06's gap, without excitons, local fields, phonons or spin–orbit coupling", "program": "dft", "known_error": "In our tests on 54 crystals with direct gaps over 1.2 eV, it missed the refractive index measured below the gap by 3% on average, while Abbe numbers were about a quarter too high, and absorption near the edge was often only half the measured."}, "notes": ["The onsets share the error of HSE06's gap. In our tests on 150 semiconductors to which it gave 1 to 4 eV, HSE06 missed the measured gap by 0.3 eV on average, and was up to about 1 eV too narrow in ionic ones.", "The remaining notes are on the crystal's structure and ground state.", "The gap in r²SCAN+rVV10 is typically 20 to 30% too narrow, by our tests."], "structure": {"cell": {"a": 9.015, "c": 16.658}, "sites": [["Cs", "4a", 0.0225, 0.1627, 0.006], ["Cs", "4a", 0.2579, 0.3832, 0.5], ["Cs", "4a", 0.2674, 0.5827, 0.9116], ["P", "4a", 0.0019, 0.3427, 0.7966], ["P", "4a", 0.0093, 0.7128, 0.1615], ["P", "4a", 0.0284, 0.3544, 0.1915], ["P", "4a", 0.0974, 0.4434, 0.3072], ["P", "4a", 0.1108, 0.5236, 0.1085], ["P", "4a", 0.2064, 0.3743, 0.7179], ["P", "4a", 0.2104, 0.6039, 0.6889]], "relaxed_in": "r²SCAN+rVV10", "starting_structure": "a calculated one from the Materials Project"}, "values": {"refractive_index_at_long_wavelengths": 2.27, "electronic_permittivity": 5.14, "refractive_index_at_589_nm": 2.43, "refractive_index_at_589_nm_by_polarisation": {"across c": 2.44, "along c": 2.43}, "birefringence_at_long_wavelengths": 0.014, "birefringence_at_589_nm": 0.013, "abbe_number": 9.0, "onset_of_direct_absorption_at_1_per_μm_eV": 3.16, "onset_above_band_gap_eV": 0.08, "onset_of_direct_absorption_at_10_per_μm_eV": 3.23, "direct_absorption_at_589_nm_per_μm": 0, "efficiency_of_an_ideal_solar_cell_0.5_μm_thick_by_direct_absorption_percent": 3.0}, "ground_state": {"method": "r²SCAN+rVV10", "program": "dft", "energy_above_hull_meV_per_atom": 0, "magnetic_order": "none"}, "notes_on_the_results": {"notes": ["Every transition is moved up by 0.52 eV, which makes the least direct gap 3.13 eV, as in HSE06. The band gap in HSE06 is 3.08 eV, and without phonons nothing is absorbed between the two.", "The transition across r²SCAN+rVV10's least direct gap, at X, is weak: its Kane energy 2|p|²/m is 0.13 eV, as a mean over polarisations (0.20 across c and 0.00 along c). That is summed over the 2 transitions within about 0.03 eV of the lowest. The first transition at that point whose mean Kane energy is 1 eV or more lies 0.60 eV higher.", "The polarisations' onsets lie close together: their spread, from where one reaches 1 per μm to where all do, is 0.01 eV.", "Up to 10 eV, the mean ε₂, smoothed by 0.1 eV, has peaks of 6.0 at 3.8 eV, 7.7 at 5.3 eV and 8.4 at 6.5 eV.", "Sunlight (AM1.5G) offers 1.4 mA/cm² above the band gap of 3.08 eV, of which a film 500 nm thick on a mirror, with no reflection at its front, absorbs 1.2. With only the radiative loss of a perfect absorber with that gap, a film's efficiency would be 3.0%."]}, "run_times": {"this_property": ["HSE06 single point with band energies (40 atoms, 4 k-points, bands at 4 k-points): 51 s on 32 vCPUs (AMD EPYC).", "r²SCAN+rVV10 single point with independent-particle optics, 2 runs (40 atoms, 18 k-points): 65 s (1 k-point for the optics, 93 empty bands) and 13 min (231 empty bands, k·p interpolation between the k-points) on 16 vCPUs (AMD EPYC).", "Together these used 4.2 vCPU-hours."]}}